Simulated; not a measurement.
{"formula": "ZnBeS2", "space_group": "P-4m2", "property": "dielectric response", "method": {"name": "r²SCAN perturbation theory, at 0 K", "program": "dft", "known_error": "In our tests against measurements, in r²SCAN, electronic permittivities of main-group and closed-shell compounds were typically 4% too high (65 crystals), and static ones under 20 were 4% off (85, mostly measured at room temperature)."}, "notes": ["The indices and the reflectance, at normal incidence, hold well below the gap and above the vibrations, and the polarisability is by Clausius and Mossotti's relation. A single permittivity is a mean over directions, and the single index and the reflectance follow from the mean electronic permittivity. The principal indices are listed lowest first, and the birefringence is their spread.", "Tensors have x along a and y in the plane of a and b, and a Born tensor is that of the atom at its site's listed position, with a row for each direction of the field.", "The listed frequencies are harmonic, at Γ and transverse, with each degenerate set given once. Stability away from Γ wasn't calculated.", "The static permittivity is for a cell that keeps its shape, so it leaves out any part from a piezoelectric strain.", "The remaining notes are on the crystal's structure and ground state.", "The gap in r²SCAN is typically 20 to 30% too narrow, by our tests."], "caution": "Some of these results are doubtful; see the notes after them.", "values": {"static_permittivity": 8.01, "electronic_permittivity": 5.21, "ionic_permittivity": 2.81, "refractive_index": 2.28, "principal_refractive_indices": [2.273, 2.273, 2.299], "birefringence": 0.026, "reflectance_below_the_gap": 0.153, "electronic_polarisability_Å3_per_formula_unit": 9.41, "static_permittivity_tensor": [[8.1, 0, 0], [0, 8.1, 0], [0, 0, 7.82]], "electronic_permittivity_tensor": [[5.17, 0, 0], [0, 5.17, 0], [0, 0, 5.28]], "born_charges_e": [{"site": "Zn", "mean": 1.9, "tensor": [[1.83, 0, 0], [0, 1.83, 0], [0, 0, 2.04]]}, {"site": "Be", "mean": 1.79, "tensor": [[1.86, 0, 0], [0, 1.86, 0], [0, 0, 1.64]]}, {"site": "S", "mean": -1.85, "tensor": [[-1.99, 0, 0], [0, -1.71, 0], [0, 0, -1.84]]}], "infrared_active_frequencies_cm-1": [151, 279, 319, 474, 562], "permittivity_that_each_adds": [0.4, 0.54, 0.37, 1.19, 0.31], "other_optical_frequencies_cm-1": [353], "highest_polar_longitudinal_frequency_cm-1": 613}, "structure": {"cell": {"a": 3.608, "c": 5.189}, "sites": [["Zn", "1a", 0, 0, 0], ["Be", "1c", 0.5, 0.5, 0.5], ["S", "2g", 0, 0.5, 0.2772]], "relaxed_in": "r²SCAN", "starting_structure": "a calculated one from the Open Quantum Materials Database"}, "ground_state": {"method": "r²SCAN", "program": "dft", "energy_above_hull_meV_per_atom": 32, "magnetic_order": "none"}, "notes_on_the_results": {"notes": ["The k-mesh may be coarse for the vibrations. It wasn't refined further, since a small error in their forces would change the static permittivity by under 4%.", "Of the 2.81 that the ions add to the mean permittivity, 1.19 comes from the vibration at 474 cm⁻¹ (kinetic energy 80% Be and 20% S), 0.54 from that at 279 cm⁻¹ (52% Zn and 46% S) and 0.40 from that at 151 cm⁻¹ (50% S, 36% Zn and 14% Be). The polar vibrations' mean frequency, weighted by what each adds and taken over inverse squares, is 287 cm⁻¹.", "The lowest optical vibration's kinetic energy is 50% S, 36% Zn and 14% Be, and the highest one's 91% Be."]}, "run_times": {"this_property": ["r²SCAN DFPT Γ-point phonons, permittivity and Born charges with their ground state (4 atoms, 150 k-points, further k-points of its own for the field's response): 21 s on 4 vCPUs (Intel Xeon)."]}}